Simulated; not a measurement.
{"formula": "MnAs2O6", "space_group": "P-31m", "property": "dielectric response", "method": {"name": "r²SCAN+U (U = 1.7 eV on Mn) finite displacements for the vibrations and the Born charges, by forces and Berry phases, and HSE06 perturbation theory for the electronic permittivity, at 0 K, in its magnetic order and averaged over that order's domains", "program": "dft", "known_error": "In our tests of this method on magnetic insulators in which HSE06 gave a value, most of them with a U, the electronic permittivity was typically 5% from the measured one (12 crystals, whose mean errors reached 10%), and the static one typically 7% (15, many measured at room temperature, whose mean errors reached 21%)."}, "notes": ["The indices and the reflectance, at normal incidence, hold well below the gap and above the vibrations, and the polarisability is by Clausius and Mossotti's relation. A single permittivity is a mean over directions, and the single index and the reflectance follow from the mean electronic permittivity. The principal indices are listed lowest first, and the birefringence is their spread.", "Tensors have x along a and y in the plane of a and b, and a Born tensor is that of the atom at its site's listed position, with a row for each direction of the field.", "The listed frequencies are harmonic, at Γ and transverse, with each degenerate set given once. Stability away from Γ wasn't calculated.", "The remaining notes are on the crystal's structure and ground state.", "In our tests on oxides of divalent Mn or Ni, the gap in r²SCAN with a U was mostly too narrow, by up to 1.8 eV.", "r²SCAN+U can choose the wrong magnetic order, or give one to a crystal that really has none."], "caution": "Some of these results are doubtful; see the notes after them.", "structure": {"cell": {"a": 4.811, "c": 4.711}, "sites": [["Mn", "1a", 0, 0, 0], ["As", "2d", "1/3", "2/3", 0.5], ["O", "6k", 0.369, 0, 0.284]], "relaxed_in": "r²SCAN+U (U = 1.7 eV on Mn)", "starting_structure": "a calculated one from the Materials Project"}, "values": {"static_permittivity": 11.1, "electronic_permittivity": 3.63, "ionic_permittivity": 7.49, "refractive_index": 1.9, "principal_refractive_indices": [1.803, 1.953, 1.953], "birefringence": 0.15, "reflectance_below_the_gap": 0.097, "electronic_polarisability_Å3_per_formula_unit": 10.5, "static_permittivity_tensor": [[12.2, 0, 0], [0, 12.2, 0], [0, 0, 8.99]], "electronic_permittivity_tensor": [[3.81, 0, 0], [0, 3.81, 0], [0, 0, 3.25]], "born_charges_e": [{"site": "Mn", "mean": 2.68, "tensor": [[2.48, 0, 0], [0, 2.48, 0], [0, 0, 3.06]]}, {"site": "As", "mean": 4.32, "tensor": [[4.94, 0, 0], [0, 4.94, 0], [0, 0, 3.07]]}, {"site": "O", "mean": -1.88, "tensor": [[-1.72, 0, -0.42], [0, -2.41, 0], [-0.47, 0, -1.53]]}], "infrared_active_frequencies_cm-1": [171, 181, 347, 365, 536, 606, 643], "permittivity_that_each_adds": [1.56, 1.42, 0.03, 2.3, 1.71, 0.01, 0.46], "other_optical_frequencies_cm-1": [198, 302, 415, 421, 532, 630, 701, 730, 741], "highest_polar_longitudinal_frequency_cm-1": 778}, "ground_state": {"method": "r²SCAN+U", "program": "dft", "energy_above_hull_meV_per_atom": 0, "magnetic_order": "antiferromagnetic"}, "notes_on_the_results": {"notes": ["Perturbation theory here doesn't take r²SCAN with spin, so the electronic permittivity is HSE06's, on the same structure. The field's k-mesh was a little too coarse. So HSE06's response is corrected by half of the change that PBEsol+U shows from that mesh to a converged one, since HSE06's electronic permittivity changed by about that share in our tests. Uncorrected, the mean electronic permittivity is 3.61.", "Of the 7.49 that the ions add to the mean permittivity, 2.30 comes from the vibration at 365 cm⁻¹ (kinetic energy 78% O and 22% As), 1.71 from that at 536 cm⁻¹ (83% O and 17% As) and 1.56 from that at 171 cm⁻¹ (82% Mn and 11% As). The polar vibrations' mean frequency, weighted by what each adds and taken over inverse squares, is 248 cm⁻¹.", "The lowest optical vibration's kinetic energy is 82% Mn and 11% As, and the highest one's 98% O.", "The structure's symmetry forbids piezoelectricity.", "For comparison, the crystal was relaxed again and calculated wholly in PBEsol, with a U of 3.9 eV on Mn. Its volume there is 0.7% larger. That gives a mean electronic permittivity of 4.11 and a static one of 12.1, with the lowest vibration at 165 cm⁻¹. That relaxation, and any run in PBEsol with phonons or Berry phases, count in this record's times, but not in its values."]}, "run_times": {"this_property": ["r²SCAN+U finite-difference Γ-point phonons with their ground state (36 atoms, 45 k-points, spin-polarised): 35 min on 16 vCPUs (AMD EPYC).", "r²SCAN+U single point with Berry-phase polarisation, 31 runs (36 atoms, 5×5×5 k-mesh, spin-polarised): 3.0 to 9.1 min each on 16 vCPUs (AMD EPYC), summing to 3.6 h.", "HSE06 single point (36 atoms, 15 k-points, spin-polarised): 50 s on 16 vCPUs (AMD EPYC).", "HSE06 DFPT permittivity and Born charges with their ground state (36 atoms, 15 k-points, spin-polarised): 39 min on 32 vCPUs (AMD EPYC).", "PBEsol+U single point, 3 runs (36 atoms, spin-polarised): from 13 s (36 k-points) to 27 s (120 k-points) on 16 vCPUs (AMD EPYC), summing to 67 s.", "PBEsol+U single point with band energies, 6 runs (36 atoms, spin-polarised): from 28 s (128 k-points, bands at 15 k-points) to 51 s (128 k-points, bands at 73 k-points) on 16 vCPUs (AMD EPYC), summing to 3.7 min.", "PBEsol+U DFPT permittivity and Born charges with their ground state (36 atoms, 15 k-points, spin-polarised): 3.5 min on 16 vCPUs (AMD EPYC).", "PBEsol+U DFPT permittivity and Born charges with their ground state (36 atoms, 45 k-points, 96-point k-mesh for the field's response in a reduced basis, spin-polarised): 7.2 min on 32 vCPUs (AMD EPYC).", "PBEsol+U relaxation (36 atoms, 36 k-points, spin-polarised, 6 steps): 18 s on 16 vCPUs (AMD EPYC).", "PBEsol+U DFPT Γ-point phonons, permittivity and Born charges with their ground state (36 atoms, 45 k-points, 144-point k-mesh for the field's response in a reduced basis, spin-polarised): 47 min on 32 vCPUs (AMD EPYC).", "Together these used 119 vCPU-hours."]}}